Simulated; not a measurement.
{"formula": "Gd2TeO6", "space_group": "P2_12_12_1", "property": "relaxed structure and formation energy", "method": {"name": "r²SCAN", "program": "dft", "known_error": "On oxides and halides in our tests, it missed measured formation enthalpies by 0.07 eV per atom and volumes by 1% on average. Its competing phases and elements may have used any of our builds. Put on one zero, their energies agreed within 0.13 meV per atom in nine of ten, but about one magnetic run in fifty ended in another state."}, "notes": ["A learned potential took the relaxation's first steps, and DFT finished it. No distortion of lower symmetry was looked for, except any that an order of spins or orbitals brings, so the crystal may be unstable against one.", "The values with spin–orbit coupling rest on a further run, with no atom moved and the spins started along c. All the others leave it out.", "The hull is built from a list of measured and predicted phases of these elements, in the same method. Most of those were relaxed by a learned potential and then loosely by DFT, which in a few left the potential's cell as it was.", "A label such as Gd1 counts that element's sites, in the structure's order.", "The gap in r²SCAN is typically 20 to 30% too narrow, by our tests.", "r²SCAN can choose the wrong magnetic order, or give one to a crystal that really has none."], "caution": "Some of these results are doubtful; see the notes after them.", "structure": {"cell": {"a": 5.333, "b": 9.181, "c": 10.048}, "sites": [["Gd", "4a", 0.0225, 0.104, 0.0388], ["Gd", "4a", 0.0363, 0.2172, 0.6358], ["Te", "4a", 0.0401, 0.4952, 0.1467], ["O", "4a", 0.0798, 0.8474, 0.4726], ["O", "4a", 0.1663, 0.9474, 0.2056], ["O", "4a", 0.1845, 0.639, 0.2601], ["O", "4a", 0.1863, 0.6392, 0.6783], ["O", "4a", 0.2273, 0.113, 0.431], ["O", "4a", 0.2448, 0.5852, 0.0071]], "relaxed_in": "r²SCAN", "before_relaxation": {"source": "a measured one from the Crystallography Open Database", "space_group": "P2_12_12_1", "cell": {"a": 5.325, "b": 9.16, "c": 10.046}, "sites": [["Gd", "4a", 0.023, 0.1042, 0.0396], ["Gd", "4a", 0.0346, 0.2173, 0.6365], ["Te", "4a", 0.0401, 0.4951, 0.1461], ["O", "4a", 0.0801, 0.8489, 0.4723], ["O", "4a", 0.1653, 0.9466, 0.2071], ["O", "4a", 0.1832, 0.6379, 0.2595], ["O", "4a", 0.1863, 0.6399, 0.6758], ["O", "4a", 0.2268, 0.1121, 0.4314], ["O", "4a", 0.2439, 0.5868, 0.0072]]}}, "values": {"formation_energy_eV_per_atom": -2.719, "energy_above_hull_meV_per_atom": 0, "cohesive_energy_eV_per_atom": 5.76, "band_gap_eV": 3.91, "gap_is_direct": false, "least_direct_gap_eV": 3.95, "density_g_per_cm3": 7.26, "volume_Å3_per_atom": 13.67, "magnetic_order": "antiferromagnetic", "kind_of_order_is_decided_in_this_method": false, "net_moment_μB_per_formula_unit": 0.0, "formation_energy_with_spin_orbit_eV_per_atom": -2.71, "band_gap_with_spin_orbit_eV": 3.91, "dimensions_of_bonding": 3, "is_polar": false, "nearest_neighbours_Å": {"Te–O": 1.9, "Gd–O": 2.27}, "neighbours": {"Gd1 and Gd2": "7 O at 2.27 to 2.63 Å [more O from 3.15 Å]", "Te": "6 O at 1.90 to 1.96 Å [TeO₆ octahedron, angles 84 to 99°]", "O1, O2, O3 and O4": "1 Te at 1.90 to 1.94 Å and 2 Gd at 2.27 to 2.47 Å", "O5 and O6": "1 Te at 1.95 to 1.96 Å and 3 Gd at 2.33 to 2.63 Å"}, "shortest_distances_of_other_pairs_Å": {"Gd–Gd": 3.86}, "lowest_mixture_of_other_formulas": [{"formula": "Gd6TeO12", "space_group": "R-3", "share_of_atoms": 0.704, "formation_energy_eV_per_atom": -3.289, "structure_is_by_analogy": true}, {"formula": "TeO3", "space_group": "R-3c", "share_of_atoms": 0.296, "formation_energy_eV_per_atom": -0.932, "structure_is_from": "the Materials Project"}], "energy_above_that_mixture_meV_per_atom": -129}, "measured": ["Measured at an unlisted temperature: a = 5.325 Å, b = 9.160 Å and c = 10.046 Å (Meier and Schleid, Journal of Solid State Chemistry 171, 408, 2003; COD 1535177). The relaxed volume is 0.4% larger. In the measured cell, the relaxed fractional coordinates put every atom within 0.03 Å of its measured place.", "Measured: volume 13.61 Å³/atom (diffraction)."], "notes_on_the_results": {"notes": ["The lowest orders that were compared lie within 1 meV per magnetic atom of each other, so in this method the crystal would order only below about 10 K, if at all, unless other pairs of spins couple more strongly.", "Through its 7 O, Gd1 shares edges with 2 Gd and 3 Te, and corners with 5 Gd and 1 Te. Through its 7 O, Gd2 shares edges with 4 Gd and 2 Te, and corners with 3 Gd and 3 Te. Through its 6 O, Te shares edges with 5 Gd, and corners with 4 Gd.", "The formation energy is relative to ferromagnetic hcp Gd, trigonal Te and O₂ molecules.", "Another structure of this formula, one built by analogy with a form of Ho₂TeO₆, in space group P321, lies 20 meV per atom above the crystal.", "The relaxed crystal is itself among the listed phases, one from the Materials Project, and the Materials Project or the COD lists a sample in its space group.", "The magnetic order is undecided, since the lowest states are too close to rank with confidence.", "The band gap is indirect, from a point near k = (0.35, 0, 0) to Γ. The least direct gap lies at Γ. Here k is in the reciprocal axes of the conventional cell."]}, "run_times": {"relaxation_and_ground_state": ["The learned potential PET-OMat, first guess at the structure, which DFT may not use (36 atoms): 12 s on 4 vCPUs (AMD EPYC).", "r²SCAN single point, 51 runs (spin-polarised): from 9 s (36 atoms, 24 k-points, light settings) to 91 s (36 atoms, 90 k-points) on 16 vCPUs, summing to 22 min.", "r²SCAN relaxation (36 atoms, 24 k-points, spin-polarised, 5 steps): 19 s on 16 vCPUs (AMD EPYC).", "r²SCAN single point with band energies, 3 runs (36 atoms, spin-polarised): from 38 s (16 k-points, bands at 15 k-points) to 2.2 min (90 k-points, bands at 75 k-points) on 16 vCPUs (AMD EPYC), summing to 4.4 min.", "r²SCAN+SOC single point with band energies (36 atoms, 16 k-points, bands at 15 k-points): 73 s on 16 vCPUs (AMD EPYC).", "Together these used 7.6 vCPU-hours."]}}